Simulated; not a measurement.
{"formula": "C6H12PN3", "space_group": "R3m", "property": "electric field gradients and quadrupole couplings", "method": {"name": "r²SCAN+rVV10", "program": "dft", "known_error": "In our tests on 74 crystals, 83 quadrupole couplings of various elements lay typically 10% from the measured ones, and within 25% four times in five, though small ones can be far off."}, "notes": ["The gradients are for atoms at rest. Vzz is the tensor's principal value of largest size. A coupling is the size of eQVzz/h, for the isotope's tabulated quadrupole moment Q (Stone, IAEA, INDC(NDS)-0833, 2021). A site's number counts its element's sites in the structure's order.", "Our tests had no ²H, and no ¹⁴N in a molecule. Where water or a CH₃, NH₃ or NH₄ group turns, a measured coupling is an average, and can be far smaller.", "The remaining notes are on the crystal's structure and ground state.", "In a crystal of molecules, the gap in r²SCAN+rVV10 was typically 35 to 45% narrower than by G₀W₀ in our tests."], "caution": "Some of these results are doubtful; see the notes after them.", "structure": {"cell": {"a": 9.339, "c": 6.889}, "sites": [["C", "9b", 0.0847, 0.9153, 0], ["C", "9b", 0.2343, 0.7657, 0.3906], ["H", "9b", 0.0841, 0.9159, 0.1589], ["H", "9b", 0.1486, 0.8514, 0.9472], ["H", "18c", 0.1038, 0.3982, 0.3496], ["P", "3a", 0, 0, 0.582], ["N", "9b", 0.2456, 0.7544, 0.6018]], "relaxed_in": "r²SCAN+rVV10", "starting_structure": "a measured one from the Crystallography Open Database"}, "values": {"sites": {"C1": {"Vzz_1e21_V_per_m2": -2.4, "asymmetry": 0.85}, "C2": {"Vzz_1e21_V_per_m2": 2.15, "asymmetry": 0.43}, "H1": {"Vzz_1e21_V_per_m2": 2.61, "asymmetry": 0.04, "isotope": "2H", "quadrupole_coupling_size_MHz": 0.181, "highest_NQR_line_MHz": 0.137}, "H2": {"Vzz_1e21_V_per_m2": 2.63, "asymmetry": 0.06, "isotope": "2H", "quadrupole_coupling_size_MHz": 0.181, "highest_NQR_line_MHz": 0.139}, "H3": {"Vzz_1e21_V_per_m2": 2.71, "asymmetry": 0.08, "isotope": "2H", "quadrupole_coupling_size_MHz": 0.187, "highest_NQR_line_MHz": 0.144}, "P": {"Vzz_1e21_V_per_m2": -10.4, "asymmetry": 0.0}, "N": {"Vzz_1e21_V_per_m2": -10.3, "asymmetry": 0.08, "Vzz_axis": "at 70° to its shortest bond (to C)", "isotope": "14N", "quadrupole_coupling_size_MHz": 5.09, "highest_NQR_line_MHz": 3.92}}}, "ground_state": {"method": "r²SCAN+rVV10", "program": "dft", "energy_above_hull_meV_per_atom": 231, "magnetic_order": "none"}, "notes_on_the_results": {"notes": ["Among the atoms of N, Vzz lies along 3 different directions.", "By Löwdin's projections, N's p orbital along the axis of Vzz holds 1.67 electrons, and the two across it 1.14 each on average. These counts move charge from anions to cations, so they compare only between sites with like neighbours, and to about 0.03 electron. In our tests such counts followed large changes of a gradient, but not always those of about 10%.", "Where the asymmetry is near 1, Vzz's sign and axis say little.", "The remaining notes are on the crystal's structure and ground state.", "Its volume ends 7% smaller than in the measured structure from which it began. The calculation leaves out thermal and zero-point expansion."]}, "run_times": {"this_property": ["r²SCAN+rVV10 single point with electric field gradients (22 atoms, 208 k-points): 24 s on 4 vCPUs (Intel Xeon).", "r²SCAN+rVV10 single point (22 atoms, 208 k-points): 30 s on 4 vCPUs (Intel Xeon).", "Together these used 3.6 vCPU-minutes."]}}